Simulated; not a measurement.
{"formula": "CaIrGaAl", "space_group": "C2/m", "property": "Mössbauer parameters", "of": {"nucleus": "193Ir"}, "method": {"name": "r²SCAN", "program": "dft", "known_error": "These runs use's own PAW data, which differ from the ground state's."}, "notes": ["Spin–orbit coupling is left out, which can move the gradients at and beside Ir. In our tests it moved some heavy elements' by next to nothing, and Bi's in Bi₂Se₃ by over half."], "values": {"sites": {"Ir": {"isomer_shift_mm_per_s": 1.09, "quadrupole_splitting_mm_per_s": 2.13, "Vzz_1e21_V_per_m2": 13.7, "asymmetry": 0.28, "Vzz_axis": "at 70° to its shortest bond (to Al)"}}}, "structure": {"cell": {"a": 10.598, "b": 4.167, "c": 7.135, "beta": 90.69}, "sites": [["Ca", "4i", 0.0593, 0, 0.256], ["Ir", "4i", 0.2157, 0, 0.7489], ["Ga", "4i", 0.3406, 0, 0.4447], ["Al", "4i", 0.3264, 0, 0.0605]], "relaxed_in": "r²SCAN", "starting_structure": "a calculated one from the Open Quantum Materials Database"}, "ground_state": {"method": "r²SCAN", "program": "dft", "energy_above_hull_meV_per_atom": 64, "magnetic_order": "none"}, "notes_on_the_results": {"notes": ["The parameters are for atoms at rest. Velocities are for the γ ray of 73 keV. The splitting has the sign of eQVzz, for the ground level's tabulated quadrupole moment Q of +751 mb (Stone, IAEA, INDC(NDS)-0833, 2021).", "By Löwdin's projections in the DFT code, Ir's d orbitals hold 8.24 electrons, and dxy + dx²−y² − (dxz + dyz)/2 − dz² is −0.08, with z along the axis of Vzz. These counts move charge from anions to cations, so they compare only between sites with like neighbours, and to about 0.03 electron. A positive imbalance makes Vzz more positive, but uneven p orbitals, which aren't counted, often outweigh it.", "The isomer shift is against Ir metal, from the density at the nucleus by a straight line that is fitted to the measured shifts of 7 sites. So few sites make the known error itself unsure, and five of them are complex ions, which we calculated in salts of our own choice."]}, "run_times": {"this_property": ["r²SCAN single point with electric field gradients (8 atoms, 2,520 k-points): 46 s on 16 vCPUs (Intel Xeon).", "r²SCAN single point with electric field gradients on a coarser k-mesh as a check (8 atoms, 1,296 k-points): 1.8 min on 4 vCPUs (Intel Xeon).", "r²SCAN single point (8 atoms, 576 k-points): 12 s on 16 vCPUs (AMD EPYC).", "Together these used 23 vCPU-minutes."]}}